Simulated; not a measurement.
{"formula": "SrMg5Sb4", "space_group": "P-3m1", "property": "spin–orbit splittings at the band edges", "method": {"name": "r²SCAN with spin–orbit coupling", "program": "dft", "known_error": "In our tests on 11 semiconductors with no atom heavier than tellurium, r²SCAN's split-off energies were typically 5% under the measured ones (in Carrier and Wei, arXiv:cond-mat/0403409), while its gaps are usually too narrow, and its spin splittings have had only one test against measurement (Sakano et al., arXiv:1205.3005)."}, "notes": ["The bands, and so the gap, were made self-consistent with spin–orbit coupling, with no atom moved.", "The crystal has an inversion, which with time reversal keeps every level twofold, so no band's spins are split.", "The remaining notes are on the crystal's structure and ground state.", "Without spin–orbit coupling, a narrow gap in r²SCAN+rVV10 of a compound of Sb, Te, Hg or Tl can be too wide as well as too narrow.", "With spin–orbit coupling a gap in r²SCAN+rVV10 is usually too narrow, so it needn't be nearer the real one than the gap without."], "values": {"r²SCAN_gap_without_the_coupling_eV": 0.81, "r²SCAN_gap_with_the_coupling_eV": 0.67, "valence_top_at": "Γ", "conduction_bottom_at": "M", "valence_spin_splitting_meV": 0, "valence_spin_splitting_coefficient_α_eV_Å": 0, "conduction_spin_splitting_meV": 0, "conduction_spin_splitting_coefficient_α_eV_Å": 0}, "structure": {"cell": {"a": 4.63, "c": 15.051}, "sites": [["Sr", "1a", 0, 0, 0], ["Mg", "1b", 0, 0, 0.5], ["Mg", "2d", "1/3", "2/3", 0.1972], ["Mg", "2d", "1/3", "2/3", 0.6722], ["Sb", "2d", "1/3", "2/3", 0.3914], ["Sb", "2d", "1/3", "2/3", 0.8648]], "relaxed_in": "r²SCAN+rVV10", "starting_structure": "a calculated one, made by putting other elements into a structure from the Materials Project or the Crystallography Open Database and relaxing it with the learned potential PET-OMat"}, "ground_state": {"method": "r²SCAN+rVV10", "program": "dft", "energy_above_hull_meV_per_atom": 8, "magnetic_order": "none"}, "notes_on_the_results": {"notes": ["Without the coupling, the valence edge at Γ has three levels within 231 meV. With it, the second pair of levels there lies 172 meV lower than the first, and the third 680 meV lower. The closest fit to one threefold level has a split-off energy of 567 meV. That doesn't count as a value, since without the coupling another level lies 560 meV lower, and the coupling here may be strong enough to mingle the two.", "Without the coupling, the conduction edge isn't a threefold level that lies clear of the other bands, so it gets no split-off energy."]}, "run_times": {"this_property": ["r²SCAN single point, 2 runs (10 atoms): 9 s (50 k-points) and 12 s (192 k-points) on 4 vCPUs (AMD EPYC).", "r²SCAN single point with band energies, 2 runs (10 atoms, 98 k-points): 13 s (bands at 26 k-points) and 21 s (bands at 69 k-points) on 4 vCPUs (AMD EPYC).", "r²SCAN+SOC single point with band energies (10 atoms, 72 k-points, with a search for the band edges over many further k-points): 13 s on 16 vCPUs (AMD EPYC).", "Together these used 7.1 vCPU-minutes."]}}